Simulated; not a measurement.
{"formula": "RaEuSi4N7", "space_group": "P6_3mc", "property": "relaxed structure and formation energy", "method": {"name": "r²SCAN", "program": "dft", "known_error": "On compounds other than oxides and halides in our tests, it missed measured formation enthalpies by 0.06 eV per atom and volumes by 1.6% on average."}, "notes": ["DFT took every step of the relaxation. No distortion of lower symmetry was looked for, except any that an order of spins or orbitals brings, so the crystal may be unstable against one.", "The values with spin–orbit coupling rest on a further run, with no atom moved and the spins started along c. All the others leave it out.", "The hull is built from a list of measured and predicted phases of these elements, in the same method. Most of those were relaxed by a learned potential and then loosely by DFT, which in a few left the potential's cell as it was.", "A label such as Si1 counts that element's sites, in the structure's order.", "Our list of phases has no other structure of this formula, so none was compared.", "Nearly all the compounds of Ra from which the hull is built are copies of like elements' compounds, so a missing competing phase is likelier than usual.", "r²SCAN puts Eu's filled 4f levels too high, which narrows the gap of a compound of divalent Eu or closes it, and its volume can be 5% too small. It also binds trivalent Eu too weakly, by about 0.6 eV for each Eu atom beyond its usual error, in our test against measurement.", "Radium has no stable isotope, so this crystal is radioactive.", "Beside the open 4f shell of trivalent Ce, Eu or Yb, the gap in r²SCAN usually opens at the 4f levels, and was 4 to 8 times too narrow in our tests on five oxides.", "r²SCAN can choose the wrong magnetic order, or give one to a crystal that really has none."], "caution": "Some of these results are doubtful; see the notes after them.", "values": {"formation_energy_eV_per_atom": -1.27, "energy_above_hull_meV_per_atom": 57, "cohesive_energy_eV_per_atom": 5.57, "band_gap_eV": 0.21, "gap_is_direct": true, "least_direct_gap_eV": 0.21, "density_g_per_cm3": 6.01, "volume_Å3_per_atom": 12.5, "magnetic_order": "ferromagnetic", "kind_of_order_is_decided_in_this_method": true, "net_moment_μB_per_formula_unit": 6.0, "formation_energy_with_spin_orbit_eV_per_atom": -1.275, "band_gap_with_spin_orbit_eV": 0.26, "dimensions_of_bonding": 3, "is_polar": true, "nearest_neighbours_Å": {"Si–N": 1.71, "Eu–N": 2.37, "Ra–N": 3.03}, "neighbours": {"Ra": "12 N (3 at 3.03, 6 at 3.07 and 3 at 3.11 Å) [RaN₁₂ anticuboctahedron]", "Eu": "6 N (3 at 2.37 and 3 at 2.40 Å) [EuN₆ octahedron]", "Si1": "4 N (3 at 1.71 and 1 at 1.90 Å) [SiN₄ tetrahedron, uneven bonds]", "Si2": "4 N (1 at 1.71, 2 at 1.73 and 1 at 2.02 Å) [SiN₄ tetrahedron, uneven bonds, angles 105 to 111°]", "N1": "4 Si (1 at 1.90 and 3 at 2.02 Å)", "N2 and N3": "2 Si at 1.71 to 1.73 Å (115 to 119° apart), 1 Eu at 2.37 to 2.40 Å and 2 Ra at 3.03 to 3.11 Å"}, "shortest_distances_of_other_pairs_Å": {"Si–Si": 2.92, "Eu–Si": 3.53, "Ra–Si": 3.57, "Ra–Eu": 3.74}, "lowest_mixture_of_other_formulas": [{"formula": "RaSi7N10", "space_group": "Pc", "share_of_atoms": 0.577, "formation_energy_eV_per_atom": -1.335, "structure_is_by_analogy": true}, {"formula": "Eu2SiN3", "space_group": "Cmce", "share_of_atoms": 0.231, "formation_energy_eV_per_atom": -1.427, "structure_is_from": "the Materials Project"}, {"formula": "RaSiN2", "space_group": "Cmce", "share_of_atoms": 0.179, "formation_energy_eV_per_atom": -1.263, "structure_is_by_analogy": true}, {"formula": "N2", "space_group": "Pa-3", "share_of_atoms": 0.013, "formation_energy_eV_per_atom": -0.016, "structure_is_from": "the Materials Project"}], "energy_above_that_mixture_meV_per_atom": 57}, "structure": {"cell": {"a": 6.126, "c": 9.999}, "sites": [["Ra", "2b", "1/3", "2/3", 0], ["Eu", "2b", "1/3", "2/3", 0.3736], ["Si", "2a", 0, 0, 0.454], ["Si", "6c", 0.1747, 0.8253, 0.6838], ["N", "2a", 0, 0, 0.2637], ["N", "6c", 0.1505, 0.8495, 0.5144], ["N", "6c", 0.4856, 0.5144, 0.7343]], "relaxed_in": "r²SCAN", "before_relaxation": {"source": "a guess, made by putting other elements into another crystal's structure, with its cell estimated from like compounds, by learned potentials and a fit to DFT's volumes", "space_group": "P6_3mc", "cell": {"a": 6.172, "c": 10.034}, "sites": [["Ra", "2b", "1/3", "2/3", 0], ["Eu", "2b", "1/3", "2/3", 0.3726], ["Si", "2a", 0, 0, 0.451], ["Si", "6c", 0.1741, 0.8259, 0.6823], ["N", "2a", 0, 0, 0.2607], ["N", "6c", 0.1508, 0.8492, 0.5118], ["N", "6c", 0.4862, 0.5138, 0.733]]}}, "notes_on_the_results": {"notes": ["Through its 12 N, Ra shares faces with 4 Eu, edges with 12 Si, and corners with 12 Ra. Through its 6 N, Eu shares faces with 4 Ra, and corners with 12 Si. Through its 4 N, each Si shares edges with 3 Ra, and corners with 3 Eu and 6 Si (Si–N–Si 105 to 119°).", "The formation energy is relative to bcc Ra, distorted bcc Eu (antiferromagnetic in r²SCAN), diamond Si and N₂ molecules.", "The relaxed crystal is itself among the listed phases, one built by analogy with a form of BaYSi₄N₇.", "Its Eu has a moment of about 6 μB, which marks it as trivalent, or nearly so. The real trivalent ion has no moment in its ground state, since its orbital moment, which is left out here, cancels its spin. r²SCAN also puts its one empty majority-spin 4f level at or just above the Fermi level, which closes any real gap or makes it far too narrow.", "A distortion to a lower symmetry strains the crystal by up to 0.4% and shifts atoms by up to 0.02 Å, which is averaged out in the structure that is given.", "The band gap is direct, at M. Both edges of the gap belong to the majority spin.", "Spin–orbit coupling changes the gap by at most a third, and on average narrows the direct gaps by under a third of the least one, so the bands are taken not to be inverted by it."]}, "run_times": {"relaxation_and_ground_state": ["r²SCAN single point, 2 runs (26 atoms, spin-polarised): 87 s (75 k-points, light settings) and 89 s (48 k-points) on 4 vCPUs (Intel Xeon).", "r²SCAN single point, 20 runs (spin-polarised): from 32 s (26 atoms, 320 k-points) to 24 min (52 atoms, 72 k-points) on 16 vCPUs, summing to 67 min.", "r²SCAN relaxation, 5 runs (spin-polarised): from 3.4 min (26 atoms, 144 k-points, 7 steps) to 10 min (52 atoms, 45 k-points, 7 steps) on 16 vCPUs (Intel Xeon), summing to 31 min.", "r²SCAN single point with band energies, 3 runs (26 atoms, spin-polarised): from 73 s (48 k-points, bands at 13 k-points) to 3.3 min (120 k-points, bands at 94 k-points) on 16 vCPUs (Intel Xeon), summing to 6.1 min.", "r²SCAN+SOC single point with band energies, 2 runs (26 atoms, 48 k-points): 5.3 min (bands at 13 k-points) and 17 min (with a search for the band edges over many further k-points) on 16 vCPUs (Intel Xeon).", "Together these used 34 vCPU-hours."]}}